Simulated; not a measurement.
{"material": "amorphous Si₅₈Nb₃₀Zr₇Ti₅ oxide", "nominal_atomic_percent": {"Nb": 9.52, "O": 68.25, "Si": 18.41, "Ti": 1.59, "Zr": 2.22}, "how_its_cells_were_made": "The learned potential PET-MAD-S 1.6 cooled 6 melts of about 101 atoms (starting temperature 3600 to 4400 K) at 80 to 96 K/ps, with its pressure corrected to DFT's, to 45% of their starting temperature, and then to 300 K in a few ps. VASP, in r²SCAN+rVV10 without spin, then relaxed each glass's atoms and volume at 0 K. Springs kept the hot anions from pairing. So fast a quench leaves more disorder than a real glass has, and the composition may really crystallise or unmix.", "cell": "Number 4 of 6. One cell's values scatter about the glass's.", "atoms_in_the_cell": {"Nb": 8, "O": 66, "Si": 18, "Ti": 2, "Zr": 3}, "structure": {"method": "A learned potential's quench, last relaxed in r²SCAN+rVV10 by our DFT code.", "cubic_cell_side_angstrom": 11.22, "positions_angstrom": {"Nb": [[6.03, 10.01, 5.02], [6.05, 6.48, 1.66], [0.02, 6.06, 0.83], [2.6, 2.08, 0.21], [2.44, 4.14, 3.37], [8.97, 2.63, 8.16], [6.05, 1.97, 9.04], [10.33, 11.22, 9.67]], "O": [[8.68, 6.93, 8.08], [0.92, 10.9, 9.25], [8.22, 6.33, 5.32], [9.2, 9.31, 1.56], [1.5, 9.08, 5.63], [11.05, 2.98, 3.88], [9.0, 4.25, 3.83], [10.77, 2.26, 8.86], [3.36, 7.47, 6.74], [1.39, 0.08, 4.31], [0.92, 2.05, 5.99], [7.32, 1.71, 7.4], [3.74, 0.57, 11.18], [7.39, 0.03, 4.63], [9.82, 5.47, 1.88], [1.28, 8.4, 8.18], [7.36, 8.74, 10.1], [6.28, 8.22, 4.98], [5.02, 3.01, 10.23], [2.95, 9.47, 1.79], [5.8, 6.02, 6.75], [7.32, 5.4, 9.71], [3.12, 0.75, 6.16], [2.81, 2.33, 4.05], [5.11, 10.38, 6.59], [5.45, 4.95, 0.83], [0.48, 9.88, 1.02], [4.61, 1.06, 8.27], [9.83, 0.97, 11.18], [4.99, 7.92, 2.3], [0.96, 1.49, 0.92], [1.4, 4.65, 7.89], [5.46, 10.32, 1.27], [3.76, 5.23, 3.15], [0.81, 6.68, 6.33], [5.64, 7.93, 8.22], [4.68, 10.16, 3.7], [7.91, 2.65, 9.63], [5.35, 7.12, 10.78], [10.45, 10.58, 5.71], [11.07, 9.31, 3.52], [4.04, 5.87, 8.77], [1.35, 7.4, 1.24], [10.1, 7.1, 11.0], [6.3, 0.59, 10.38], [7.78, 9.59, 6.61], [10.3, 0.37, 2.44], [8.0, 4.45, 7.41], [3.09, 10.15, 8.16], [9.84, 4.52, 8.95], [0.73, 4.79, 2.52], [2.24, 9.0, 10.52], [10.05, 2.97, 1.61], [9.22, 0.46, 8.22], [7.62, 7.18, 1.0], [2.95, 3.31, 1.45], [4.89, 9.65, 10.05], [6.74, 4.12, 5.23], [5.61, 3.72, 7.91], [2.01, 4.68, 5.2], [10.79, 4.34, 6.14], [9.51, 2.14, 6.1], [0.6, 4.82, 10.81], [9.78, 9.59, 10.06], [2.04, 2.82, 9.84], [6.82, 5.7, 3.17]], "Si": [[1.76, 7.91, 6.71], [2.08, 1.34, 5.08], [5.12, 10.92, 11.02], [4.49, 9.45, 2.25], [0.99, 5.08, 6.37], [10.83, 2.85, 5.46], [10.53, 10.0, 2.16], [1.77, 8.91, 0.84], [8.54, 5.46, 8.67], [6.45, 4.46, 6.77], [10.31, 4.09, 2.8], [4.56, 6.81, 7.61], [0.48, 10.07, 4.83], [3.92, 11.21, 7.3], [1.89, 9.61, 9.07], [5.83, 8.35, 9.85], [10.58, 1.5, 1.31], [7.75, 5.11, 4.35]], "Ti": [[0.56, 3.82, 9.24], [8.74, 8.33, 0.06]], "Zr": [[7.48, 7.63, 6.61], [8.69, 0.14, 6.19], [5.39, 5.02, 10.04]]}}, "density": {"method": "The volume that VASP's r²SCAN+rVV10 gave after the learned potential's quench.", "known_error": "It was 4% from the measured density (root mean square) in 45 oxide glasses and dense films.", "g_per_cm3": 3.14}, "thermal_conductivity": {"method": "Calculated by the harmonic theory of Allen and Feldman, in r²SCAN+rVV10 without spin, by our plane-wave PAW DFT code. That relaxed the cell's atoms again at its volume, to 0.003 eV/Å, and found its force constants by perturbation theory, at 500 eV and Γ. They were interpolated to 4×4×4 wavevectors, with the long-ranged forces of the Born charges. A mode's diffusivity sums its couplings to the others by the heat flux, and we gave that sum's delta function a Gaussian's standard deviation of 1.4 meV, which is four spacings of the lower half of the modes. The modes have Bose–Einstein statistics, and the structure is frozen at every temperature. Anharmonicity, the long free paths of sound waves, any electrons' heat and a film's interfaces are left out.", "known_error": "It usually reads low, and it failed its check on films. For about 55 bulk oxide glasses at room temperature, it gave a median 0.8 of the measured value, and 0.65 to 1.1 for eight in ten. About a quarter of those were measured as diffusivities, which we multiplied by our own heat capacities. For 19 oxide and nitride films the median was 0.8 too, but that range was 0.5 to 1.6, and it predicted the changes between one laboratory's films no better than assuming none. In–Zn and In–Ga–Zn oxides read 0.45 to 0.75, and no oxide of Hf or Zr could be checked. Other temperatures are nearly unchecked, and the cold values can be much lower still, as Si₃N₄'s was at 100 K.", "at_300_k_w_per_m_k": 0.724, "along_x_y_and_z_at_300_k_w_per_m_k": [0.655, 0.779, 0.739], "by_temperature_w_per_m_k": {"100 K": 0.385, "150 K": 0.517, "200 K": 0.608, "250 K": 0.674, "300 K": 0.724, "400 K": 0.794, "500 K": 0.838, "600 K": 0.866}}, "dielectric_response": {"method": "Perturbation theory in r²SCAN+rVV10 by our DFT code, on a shifted 2×2×2 mesh, with the ions' part from the harmonic modes at Γ. One soft mode can dominate that part in a cell.", "known_error": "These weren't themselves checked against measurements. In 356 oxide cells both constants were a median 2% above those of a method in VASP, whose static constant erred by about 25% against measured oxides. That one was 1.6 to 1.8 times too high for five of nine films with much La or Zr, and only 0.4 to 0.6 of the four highest measured constants, those of Nb₂O₅, SrTa₂O₆, LaLuO₃ and a bismuth borate.", "electronic_dielectric_constant": 2.99, "static_dielectric_constant": 8.04, "mean_born_charges_e": {"Nb": 4.93, "O": -1.94, "Si": 3.61, "Ti": 4.94, "Zr": 4.65}}, "run_times": ["r²SCAN+rVV10 relaxation, perturbation theory with a field and Allen–Feldman sums in our DFT code (97 atoms): 472 s on 16 vCPUs (AMD EPYC)."]}